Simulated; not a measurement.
{"formula": "InAlS3", "space_group": "P2_1/m", "property": "Bader charges", "method": {"name": "r²SCAN+rVV10, with Bader's analysis of the density", "program": "our DFT code", "known_error": "In our tests on over 100 crystals, our DFT code's and VASP's mean charges of an element differed by 0.01 e in the median, and by about 0.3 e at most, in perchlorates, where our DFT code's match a calculation with all the electrons."}, "notes": ["Sites are numbered by element in the order of the structure's list, and are given only where an element's atoms differ by 0.05 e or more.", "A Bader charge is not an oxidation state: in a salt it's usually smaller, and in an alloy it also counts how the atoms share the space.", "Our own script averages the atoms' charges, and gives any maximum of the density on a bond between two like atoms of a non-metal or metalloid to those atoms.", "The remaining notes are on the crystal's structure and ground state.", "The gap in r²SCAN+rVV10 is typically 20 to 30% too narrow, by our tests."], "caution": "The crystal's structure or ground state is in some doubt; see the notes after the results.", "structure": {"cell": {"a": 6.4, "b": 3.654, "c": 9.47, "beta": 97.72}, "sites": [["In", "2e", 0.0138, 0.25, 0.2613], ["Al", "2e", 0.4591, 0.25, 0.8324], ["S", "2e", 0.172, 0.25, 0.6373], ["S", "2e", 0.3902, 0.25, 0.2854], ["S", "2e", 0.717, 0.25, 0.047]], "relaxed_in": "r²SCAN+rVV10", "starting_structure": "a calculated one from the Alexandria database"}, "values": {"mean_charges_e": {"In": 1.34, "Al": 2.35, "S": -1.23}, "charges_of_unlike_sites_e": {"S1": -1.04, "S2": -1.21, "S3": -1.44}, "mean_basin_volumes_Å3": {"In": 18.2, "Al": 4.8, "S": 28.9}}, "ground_state": {"method": "r²SCAN+rVV10", "program": "our DFT code", "energy_above_hull_meV_per_atom": 96, "magnetic_order": "none"}, "notes_on_the_results": {"notes": ["The remaining notes are on the crystal's structure and ground state.", "Another structure of this formula, one from the Materials Project in space group P6_1, lies 92 meV per atom below the crystal."]}, "run_times": {"this_property": ["Our DFT code, r²SCAN+rVV10 single point with Bader charges (10 atoms, 168 k-points): 35 s on 4 vCPUs (Intel Xeon)."]}}